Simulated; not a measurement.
{"formula": "Rb2PdF6", "space_group": "Fm-3m", "property": "point defect", "of": {"defect": "interstitial H"}, "method": {"name": "DD-RSH-CAM supercell at one k-point, with the atoms held where r²SCAN left them after a search in PBEsol, and corrected for its size", "program": "VASP 6.6.1, with our DFT code for the band gap and the permittivities, and pydefect 0.10.1 for the correction"}, "notes": ["VASP then ran DD-RSH-CAM on three of the defect's structures and on the perfect cell, with the atoms held. Those are the states that were stable in r²SCAN or might become so, and the hybrid hasn't tested any other charge. The valence-band top is the perfect cell's highest level, moved by r²SCAN's step from its k-point to the true top, and the gap of 9.2 eV is DD-RSH-CAM's by our DFT code. DD-RSH-CAM's share of exact exchange falls from 100% at short range to 44% at long range, which is the inverse of the crystal's electronic permittivity, and is half way between at 0.3 Å. Where a band edge is made of d levels whose shell isn't full, DD-RSH-CAM's gap can be far too wide: by 1 to 3 eV in the monoxides from MnO to NiO (Liu et al., 2020, J. Phys.: Condens. Matter 32, 015502). In our tests it is 0.7 eV too wide in TiO₂, whose shell is empty, and in LiCoO₂, whose cobalt has no moment, it is 6.5 eV where HSE06 gives 4.2.", "Each charge's spin was chosen at a k-point that splits degenerate levels, and in PBEsol unless another came close there, so a higher one may be the true one. Only its likeliest places were calculated, so a lower one may have been missed. Only the nearest neighbours are listed, so longer bonds may be left out.", "The remaining notes are on the crystal's structure and ground state.", "In our tests on compounds of Rh, Ir, Pd, Pt or Au with oxygen or a halogen, the gap in r²SCAN was typically 30 to 50% narrower than HSE06's, which may itself be too wide."], "caution": "Some of these results are doubtful; see the notes after them.", "values": {"host_band_gap_eV": 9.17, "stable_charges": [1, 0, -1], "transition_levels": [{"charges": "+1/0", "above_valence_band_eV": 4.89, "below_conduction_band_eV": 4.29}, {"charges": "0/-1", "above_valence_band_eV": 6.27, "below_conduction_band_eV": 2.91}]}, "structure": {"cell": {"a": 8.538}, "sites": [["Rb", "8c", 0.25, 0.25, 0.25], ["Pd", "4a", 0, 0, 0], ["F", "24e", 0.2246, 0, 0]], "relaxed_in": "r²SCAN", "starting_structure": "a calculated one from the Materials Project"}, "ground_state": {"method": "r²SCAN", "program": "our DFT code", "energy_above_hull_meV_per_atom": 0, "magnetic_order": "none"}, "notes_on_the_results": {"notes": ["Charges from +1 to −1 were calculated, in a supercell of 54 atoms whose images lie 10.5 Å apart. There, at one mean-value k-point, away from Γ, VASP relaxed 13 defect structures with PBEsol, and then, with r²SCAN, the best at each charge that the defect held. A relaxation stops, often at its first step in the second functional, once it is predicted to gain under 4 meV more in the first or 8 meV in the second, and that gain is counted. One that runs out of steps may have up to 50 meV left. The size correction (after Kumagai and Oba) uses a static permittivity of 4.9.", "As the Fermi level rises through the gap, the defect's charge goes from +1 to 0, then −1. (+1/0) lies 4.89 eV above the valence-band top and 4.29 eV below the conduction-band bottom. (0/−1) lies 6.27 eV above the valence-band top and 2.91 eV below the conduction-band bottom.", "Counting from the valence-band top, the study from r²SCAN's energies, in HSE06's gap of 4.6 eV, has (+1/0) at 2.37 eV; (0/−1) at 3.70 eV. That puts (+1/0) 2.24 eV and (0/−1) 0.91 eV below HSE06's conduction-band bottom.", "At a charge of +1, it has 2 F at 1.16 Å. At a charge of 0, with one unpaired electron and 75% of the atoms' spin on one Pd, it has 1 F at 0.99 Å, and one F atom has moved 0.8 Å towards it. At a charge of −1, with two unpaired electrons and 76% of the atoms' spin on two Pd, it has 2 F at 1.11 to 1.18 Å.", "At a charge of −1, DD-RSH-CAM leaves a force of 2.0 eV/Å, net of any in the perfect cell, on an atom, so that state might gain up to some tenths of an eV by relaxing.", "In the study in r²SCAN, the last electron at a charge of −1 is bound hardly more deeply, if at all, than one that traps itself in the perfect crystal, which gains 1.33 eV with its self-interaction avoided. So it may belong or pass to the host, and that charge may not be stable.", "Another form of this crystal is 2 meV per atom lower, so this one may be unstable to a distortion that this supercell can't hold."], "on_the_method": {"known_error": "This sort of defect wasn't checked systematically, but donors' levels deeper than 0.1 eV were 0.4 eV from measured ones on average, and anion vacancies' 0.2 eV."}}, "run_times": {"this_property": ["Our DFT code, r²SCAN DFPT permittivity and Born charges with their ground state (9 atoms, 5×5×5 k-mesh, further k-points of its own for the field's response): 15 s on 4 vCPUs (AMD EPYC).", "Our DFT code, RPA@r²SCAN dielectric matrix at one q-point with its ground state (9 atoms, 4 k-points, 649 empty bands, 150 eV screening cutoff): 7 s on 16 vCPUs (AMD EPYC).", "Our DFT code, DD-RSH-CAM single point (9 atoms, 4×4×4 k-mesh): 14 s on 16 vCPUs (AMD EPYC).", "Our DFT code, r²SCAN single point (9 atoms, 4×4×4 k-mesh): 6 s on 4 vCPUs (AMD EPYC).", "Our DFT code, HSE06 single point (9 atoms, 4×4×4 k-mesh): 11 s on 16 vCPUs (AMD EPYC).", "Our DFT code, r²SCAN single point with band energies (9 atoms, 5×5×5 k-mesh, bands at 4 k-points): 7 s on 4 vCPUs (AMD EPYC).", "Our DFT code, r²SCAN DFPT Γ-point phonons, permittivity and Born charges with their ground state (9 atoms, 5×5×5 k-mesh, further k-points of its own for the field's response): 17 s on 16 vCPUs (AMD EPYC).", "pydefect, finite-size charge corrections, 15 runs: 2 to 3 s each on 4 vCPUs (AMD EPYC), summing to 34 s.", "Its runs, timed or not, include those on the perfect crystal, and the semilocal search for the defect's structures."]}}